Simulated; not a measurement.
{"formula": "Ca2Cu2ZrS5", "space_group": "C2/m", "property": "refractive index and optical absorption", "method": {"name": "r²SCAN by independent particles, moved to HSE06's gap, without excitons, local fields, phonons or spin–orbit coupling", "program": "dft", "known_error": "In our tests on 54 crystals with direct gaps over 1.2 eV, it missed the refractive index measured below the gap by 3% on average, while Abbe numbers were about a quarter too high, and absorption near the edge was often only half the measured."}, "notes": ["The onsets share the error of HSE06's gap. In our tests on nine compounds of Cu with an early transition metal, HSE06 was usually too wide, by 0.3 eV on average, and in two such oxides of Ag it was within 0.25.", "Coordinates of k are in the reciprocal axes of the conventional cell.", "The remaining notes are on the crystal's structure and ground state.", "r²SCAN puts Cu's and Ag's filled d levels too high, so such a compound's gap is typically 0.6 to 1.1 eV too narrow, and can close."], "caution": "Some of these results are doubtful; see the notes after them.", "values": {"refractive_index_at_long_wavelengths": 2.81, "electronic_permittivity": 7.89, "refractive_index_at_589_nm": 3.0, "refractive_index_at_589_nm_by_polarisation": {"at 11° from a": 2.73, "along b": 3.02, "at 15° from c": 3.24}, "birefringence_at_long_wavelengths": 0.265, "birefringence_at_589_nm": 0.51, "abbe_number": null, "onset_of_direct_absorption_at_1_per_μm_eV": 1.06, "onset_above_band_gap_eV": 0.21, "onset_of_direct_absorption_at_10_per_μm_eV": 2.56, "direct_absorption_at_589_nm_per_μm": 3.9, "efficiency_of_an_ideal_solar_cell_0.5_μm_thick_by_direct_absorption_percent": 22.4}, "structure": {"cell": {"a": 12.559, "b": 3.772, "c": 9.126, "beta": 116.22}, "sites": [["Ca", "4i", 0.1669, 0, 0.7043], ["Cu", "4i", 0.4376, 0, 0.7042], ["Zr", "2a", 0, 0, 0], ["S", "2d", 0, 0.5, 0.5], ["S", "4i", 0.1658, 0, 0.2961], ["S", "4i", 0.3827, 0, 0.0649]], "relaxed_in": "r²SCAN", "starting_structure": "a guess, made by putting other elements into a structure that a learned potential had relaxed, and scaling its cell"}, "ground_state": {"method": "r²SCAN", "program": "dft", "energy_above_hull_meV_per_atom": 11, "magnetic_order": "none"}, "notes_on_the_results": {"notes": ["Every transition is moved up by 0.60 eV, which makes the least direct gap 1.05 eV, as in HSE06. The band gap in HSE06 is 0.85 eV, and without phonons nothing is absorbed between the two.", "The transition across r²SCAN's least direct gap, at the zone-boundary point k = (1, 0, 0), is weak: its Kane energy 2|p|²/m is 0.25 eV, as a mean over polarisations. The first transition at that point whose mean Kane energy is 1 eV or more lies 2.25 eV higher.", "Some polarisation reaches 1 per μm at 1.05 eV, and at 1.26 eV all of them do, a spread of 0.21 eV. The first polarisation lies at 16° from c and the last nearly perpendicular to the bc plane, 82° apart.", "Up to 8 eV, the mean ε₂, smoothed, has peaks of 1.2 at 1.2 eV, 1.5 at 1.8 eV, 8.8 at 2.8 eV and 8.4 at 5.4 eV.", "Light of 589 nm lies above the direct gap, so the index there is the real part of a complex one, which we haven't tested and which can change fast with the wavelength. The mean index rises by 0.8541 from 656 to 486 nm, for an Abbe number of 2.3, which doesn't count, since the crystal absorbs at or near those wavelengths.", "Sunlight (AM1.5G) offers 52.3 mA/cm² above the band gap of 0.85 eV, of which a film 500 nm thick on a mirror, with no reflection at its front, absorbs 43.4 by direct transitions. With only the radiative loss of a perfect absorber with that gap, a film's efficiency would be 22.4%. That is as uncertain as the absorption near the edge.", "The shift exceeds the gap that it corrects, so the strength of the absorption near the edge is uncertain."]}, "run_times": {"this_property": ["HSE06 single point with band energies (10 atoms, 108 k-points, bands at 3 k-points): 52 s on 16 vCPUs (AMD EPYC).", "HSE06 single point (10 atoms, 108 k-points): 64 s on 16 vCPUs (AMD EPYC).", "r²SCAN single point with independent-particle optics, 2 runs (10 atoms, 200 k-points): 29 s (1 k-point for the optics, 28 empty bands) and 18 min (54 empty bands) on 4 vCPUs (AMD EPYC).", "Together these used 1.7 vCPU-hours."]}}